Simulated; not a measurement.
{"formula": "La5S8", "space_group": "I-4", "property": "plasma frequency and Fermi velocity", "method": {"name": "r²SCAN+rVV10", "program": "The DFT code and BoltzTraP2 26.3.1", "known_error": "In our tests on 28 metals, its plasma frequencies missed the measured ones by 13% in the median and were mostly too high, most of all in the magnets Fe and FeSn, at 1.7 and 2.6 times the measured."}, "notes": ["BoltzTraP2 interpolated the bands from 242 irreducible k-points. The sums over the Fermi surface are at 300 K, without spin–orbit coupling. The plasma frequency is Drude's, unscreened. All electrons are taken to have one mean free path λ, which isn't calculated. Correlations that make electrons heavier are left out.", "These are the figures of the magnetic order that is given, and can change much with that order."], "caution": "The crystal's structure or ground state is in some doubt; see the notes after the results.", "values": {"plasma_frequency_eV": 0.63, "rms_fermi_velocity_1e5_m_per_s": 0.78, "resistivity_times_mean_free_path_1e-16_ohm_m2": 107, "lowest_plasma_frequency_eV": 0.47, "highest_plasma_frequency_eV": 0.7, "resistivity_times_mean_free_path_along_best_axis_1e-16_ohm_m2": 90.6, "resistivity_times_mean_free_path_along_worst_axis_1e-16_ohm_m2": 166, "spin_polarisation_of_current_percent": -100}, "structure": {"cell": {"a": 8.729, "c": 8.704}, "sites": [["La", "2a", 0, 0, 0], ["La", "8g", 0.132, 0.2535, 0.3843], ["S", "8g", 0.0699, 0.1599, 0.7017], ["S", "8g", 0.0811, 0.3183, 0.0635]], "relaxed_in": "r²SCAN+rVV10", "starting_structure": "a calculated one from the Materials Project"}, "ground_state": {"method": "r²SCAN+rVV10", "program": "dft", "energy_above_hull_meV_per_atom": 117, "magnetic_order": "ferromagnetic", "kind_of_order_is_decided_in_this_method": false}, "notes_on_the_results": {"notes": ["The plasma frequency is 0.70 eV in the ab plane and 0.47 along c, with a root mean square of 0.63.", "The resistivity times λ is 90.6 × 10⁻¹⁶ Ω m² in the ab plane and 166 along c, with a harmonic mean of 107.", "The mean plasma frequency is 0.00 eV for the majority spin and 0.63 eV for the minority spin, which add in squares. In these sums the two spins have 0.00 and 0.63 states per eV and atom. With one relaxation time, the current's spin polarisation is 100%, in favour of the minority spin.", "The remaining notes are on the crystal's structure and ground state.", "Learned potentials relaxed some other structures of this formula and put them higher, and DFT didn't calculate them, so one may still be lower.", "The magnetic order is undecided, since the lowest states are too close to rank with confidence. DFT often gives a metal weak moments that the real one lacks, so this one's may not be real."]}, "run_times": {"this_property": ["r²SCAN+rVV10 single point with band energies, 5 runs (13 atoms, 256 k-points, spin-polarised): from 27 s (bands at 36 k-points) to 2.6 min (bands at 320 k-points) on 16 vCPUs, summing to 6.1 min.", "BoltzTraP2, band interpolation and Boltzmann transport, 3 runs (13 atoms, 9 bands): from 4 s (36 irreducible k-points) to 4 s (242 irreducible k-points) on 4 vCPUs (AMD EPYC), summing to 12 s.", "Together these used 99 vCPU-minutes."]}}